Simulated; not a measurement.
{"subject": "A step of wet etching: the Si–O bond of SiF₃–OAs(OH)₂, attacked in water by water, with 3 further water molecules", "context": "The cluster is a free molecule that stands for one site of arsenic-doped oxide, with no lattice to hold it. The etchant is met in rinses and every aqueous bath. Clusters and etchants are crossed systematically, so this needn't be a workable etch, and one step's rate isn't a film's etch rate.", "cluster_smiles": "O[As](O)[O:2][Si:1](F)(F)F", "etchant_smiles": "[OH2:3]", "numbered_atoms": "1 is the centre, 2 leaves it, and 3 or an atom like it attacks. Protons on N, O, S and halogens are free to move, so the names are of the starting forms.", "total_charge": 0, "method": {"search": "A learned potential (OrbMol-v2), with a correction for the solvent that we fitted to DFT, searched at random for the complexes, intermediates and saddles, with protons passing directly or by way of the other molecules. It kept only paths on which the named etchant breaks the named bond, though a water may bind the centre too, and which leave the cluster's other bonds whole. So an attack by another of the molecules, on another bond or on a capping group may be faster. Most of that search ran on a quicker network that we taught to copy the potential, which then refined the lowest. All structures are closed shells, so no path by way of radicals, or of the solid's own electrons and holes, was searched.", "structures_and_vibrations": "B3LYP-D4 in PySCF, in a C-PCM continuum of water with SMD's radii (but at least 2 Å for metals), then converged the lowest candidates, followed each saddle downhill to both its ends by relaxations in short steps, and gave the vibrations, by differences of its forces. Its basis is def2-SVP on H to F, and def2-TZVP on heavier atoms without the main groups' f functions, with diffuse functions on N, chalcogens and halogens. Every structure, vibration and energy here is from DFT or beyond. ", "energies": "Final energies are single points by PySCF, in the def2-TZVPD basis with density fitting, in SMD's continuum of water at 25 °C, with SMD18's radii for Br and I and at least 2 Å for each metal. Elements past Kr have def2's scalar-relativistic core potentials, and there is no other relativity, no spin–orbit coupling and no counterpoise correction. The second continuum is C-PCM, with 1.2 times the van der Waals radii (1.32 Å for H, and at least 2.4 Å for metals) and no surface tensions. The values in a vacuum are on the same structures. There most ions with two or more negative charges don't bind their last electrons, which only the basis holds in. CCSD(T) is a composite estimate of its basis limit in a vacuum, with ωB97M-V's solvation energy added: Hartree–Fock in quadruple zeta, MP2's correlation extrapolated from triple and quadruple zeta (both by PySCF), and Psi4's DLPNO-CCSD(T) less its local MP2 in triple zeta, with its normal cut-offs, but for a tight one on pairs and looser ones on triples. The bases are jun-cc-pV(n+d)Z for H, B to F and Al to Cl, cc-pwCVnZ for the d block, and aug-cc-pwCVnZ less its highest diffuse shell for the heavier p block, with core potentials from Cu on. The d block's outer cores and the heavier p block's d shells are correlated, and other cores are frozen. On 14 small reactions of ours, the local approximation was 0.014 eV (0.6% of their mean size) from canonical CCSD(T) on average, and at most 0.04 eV (3%), and bound every complex a little too weakly.", "charges_and_bond_orders": "Charges, Wiberg's bond orders (both in intrinsic atomic orbitals) and frontier levels are ωB97M-V's in SMD. Atoms are numbered by their lines in that point's own structure, and angles are in degrees.", "free_energies": "A free energy adds to each method's energy the zero-point and thermal terms of a rigid rotor and harmonic oscillator, with Grimme's free-rotor entropy for soft modes, at 1 mol/L. Each state is the lowest arrangement that was found for it, with no symmetry number or entropy of conformers, so values are for one bond. Changes of conformer and of hydrogen bonds, the moves of protons away from an intermediate's centre or within the reactants' and products' complexes, and a metal's uptake of water are all taken to be fast.", "barriers_and_rates": "The barrier is the largest rise in free energy along the path, from the separate reactants, their complex, or any intermediate that is reached before that rise's top. B3LYP-D4, with estimated thermal terms, judges which minima off the path are so reached. But where such a minimum seemed deep enough to raise the barrier, and its way in lay within about 30 kJ/mol of that top, ωB97M-V at 25 °C settles it for all methods. Every method's barrier is along the path that is lowest by ωB97M-V, which needn't be its own lowest. Rates are Eyring's, with no tunnelling or recrossing. The continuum is that of pure water at 25 °C at every temperature, which is a rough stand-in for a hot or concentrated bath, and its own entropy is counted in the energy. Bringing molecules together costs a gas's entropy here, so a barrier from the separate reactants probably grows too fast with temperature, by roughly 15 kJ/mol in 100 K, and these rates give no reliable activation energy."}, "known_errors": "These calculations missed their check against measurements, in every method. On 31 measured rates of molecules in water, ωB97M-V's barriers are 13 kJ/mol (17%) off on average, which is over a hundredfold in rate. It orders 49 of 53 clearly different pairs of molecules' rates rightly, but its differences are about as far off as the measured ones are large. Against 19 etch rates of Si, Ge and their compounds, each taken as one site's barrier, it's 27 kJ/mol (30%) off, and orders only 16 of 21 clear pairs rightly, so it doesn't predict selectivities. Its 22 activation energies are 30 kJ/mol (51%) too low on average. No molecule tested an oxidation, fluoride's attack on Si, or any bond of Si or Ge but Si–O, and nothing tested HfO₂, ZrO₂, a low-k film or any III–V compound but AlN. For Si–O bonds, ωB97M-V's barriers are 13 kJ/mol (19%) too high on average for four methylsiloxanes with H₃O⁺ and OH⁻, but 30 (30%) too low against six etch rates of silica. In our own tests, three new searches in place of the one, with an earlier and less thorough way of following them up, moved 102 barriers by 4 kJ/mol (6%) on average, 13 of them by over 10, and by at most 26. Converging and vibrating the structures again in a triple-zeta basis on every atom moved 21 smaller cases' barriers by 1.2 kJ/mol (1.4%) on average, and by at most 4. The forces leave out the grid's response. Adding it, on a finer grid, moved 34 structures' free energies by 0.3 kJ/mol on average (0.4% of a typical barrier), and by at most 3.", "separate_reactants": {"about": "The zero of every level is the cluster alone at 1 mol/L, and the etchant together with its waters at 13.8 mol/L, which is pure water's 55.3 shared among such clusters, each in the continuum.", "cluster": {"centre": "Si5", "centre's_charge": 2.1, "centre's_neighbours": [{"atoms": "Si5–O4", "group": "O(As), which leaves", "length_ang": 1.585, "bond_order": 0.85, "charge": -0.98, "hydrogen_bonds_accepted": 0}, {"atoms": "Si5–F6", "group": "F", "length_ang": 1.59, "bond_order": 0.65, "charge": -0.57, "hydrogen_bonds_accepted": 0, "angle_from_the_leaving_atom": 114}, {"atoms": "Si5–F7", "group": "F", "length_ang": 1.59, "bond_order": 0.65, "charge": -0.57, "hydrogen_bonds_accepted": 0, "angle_from_the_leaving_atom": 110}, {"atoms": "Si5–F8", "group": "F", "length_ang": 1.59, "bond_order": 0.65, "charge": -0.57, "hydrogen_bonds_accepted": 0, "angle_from_the_leaving_atom": 114}], "highest_filled_eV": -10.45, "lowest_empty_eV": 0.777}, "etchant_with_its_waters": {"molecules": "4 H₂O", "highest_filled_eV": -11.552}}, "mechanism": "associative: the centre takes a new group, and the bond breaks afterwards", "lowest_path_found": [{"point": "the reactants' complex", "molecules": "AsSiH₂O₃F₃ + 4 H₂O", "free_energy_at_25_C_kJ_per_mol": {"ωB97M-V": 17.2, "PBE0-D3(BJ)": 13.9, "r²SCAN-D4": 12.2, "LC-ωPBE-D3(BJ)": 16.5, "ωB97M-V in C-PCM": 14.4}, "energy_without_thermal_terms_by_ωB97M-V_kJ_per_mol": -33.5, "centre": "Si5", "centre's_charge": 2.1, "centre's_neighbours": [{"atoms": "Si5–O4", "group": "O(As), which leaves", "length_ang": 1.576, "bond_order": 0.87, "charge": -0.98, "hydrogen_bonds_accepted": 0}, {"atoms": "Si5–F6", "group": "F", "length_ang": 1.59, "bond_order": 0.65, "charge": -0.57, "hydrogen_bonds_accepted": 0, "angle_from_the_leaving_atom": 111}, {"atoms": "Si5–F7", "group": "F", "length_ang": 1.589, "bond_order": 0.65, "charge": -0.57, "hydrogen_bonds_accepted": 0, "angle_from_the_leaving_atom": 115}, {"atoms": "Si5–F8", "group": "F", "length_ang": 1.594, "bond_order": 0.65, "charge": -0.57, "hydrogen_bonds_accepted": 0, "angle_from_the_leaving_atom": 113}]}, {"point": "saddle 1", "what": "Between the two ends of its descents, Si5–O9 forms.", "unstable_mode_per_cm": "160i", "that_mode_mostly_changes": ["Si5–O9"], "free_energy_at_25_C_kJ_per_mol": {"ωB97M-V": 26.0, "PBE0-D3(BJ)": 25.9, "r²SCAN-D4": 21.4, "LC-ωPBE-D3(BJ)": 27.9, "ωB97M-V in C-PCM": 22.1}, "energy_without_thermal_terms_by_ωB97M-V_kJ_per_mol": -31.4, "centre": "Si5", "centre's_charge": 2.05, "centre's_neighbours": [{"atoms": "Si5–O4", "group": "O(As), which leaves", "length_ang": 1.6, "bond_order": 0.8, "charge": -0.97, "hydrogen_bonds_accepted": 0}, {"atoms": "Si5–F6", "group": "F", "length_ang": 1.631, "bond_order": 0.59, "charge": -0.6, "hydrogen_bonds_accepted": 0, "angle_from_the_leaving_atom": 103}, {"atoms": "Si5–F7", "group": "F", "length_ang": 1.604, "bond_order": 0.63, "charge": -0.58, "hydrogen_bonds_accepted": 0, "angle_from_the_leaving_atom": 120}, {"atoms": "Si5–F8", "group": "F", "length_ang": 1.6, "bond_order": 0.64, "charge": -0.58, "hydrogen_bonds_accepted": 0, "angle_from_the_leaving_atom": 119}, {"atoms": "Si5–O9", "group": "OH₂", "length_ang": 2.269, "bond_order": 0.22, "charge": -0.7, "hydrogen_bonds_accepted": 1, "angle_from_the_leaving_atom": 81}]}, {"point": "intermediate 1", "what": "an adduct", "molecules": "AsSiH₄O₄F₃ + 3 H₂O", "free_energy_at_25_C_kJ_per_mol": {"ωB97M-V": 14.2, "PBE0-D3(BJ)": 12.7, "r²SCAN-D4": 7.6, "LC-ωPBE-D3(BJ)": 12.8, "ωB97M-V in C-PCM": 7.7}, "energy_without_thermal_terms_by_ωB97M-V_kJ_per_mol": -47.6, "centre": "Si5", "centre's_charge": 2.02, "centre's_neighbours": [{"atoms": "Si5–O4", "group": "O(As), which leaves", "length_ang": 1.633, "bond_order": 0.73, "charge": -0.97, "hydrogen_bonds_accepted": 0}, {"atoms": "Si5–F6", "group": "F", "length_ang": 1.627, "bond_order": 0.6, "charge": -0.6, "hydrogen_bonds_accepted": 0, "angle_from_the_leaving_atom": 121}, {"atoms": "Si5–F7", "group": "F", "length_ang": 1.624, "bond_order": 0.61, "charge": -0.59, "hydrogen_bonds_accepted": 0, "angle_from_the_leaving_atom": 118}, {"atoms": "Si5–F8", "group": "F", "length_ang": 1.67, "bond_order": 0.55, "charge": -0.63, "hydrogen_bonds_accepted": 0, "angle_from_the_leaving_atom": 97}, {"atoms": "Si5–O9", "group": "OH₂", "length_ang": 1.887, "bond_order": 0.41, "charge": -0.72, "hydrogen_bonds_accepted": 0, "angle_from_the_leaving_atom": 89}]}, {"point": "saddle 2", "what": "Between the two ends of its descents, H16 moves from O9 to O11.", "unstable_mode_per_cm": "488i", "that_mode_mostly_changes": ["O11–H16", "O9–H16"], "free_energy_at_25_C_kJ_per_mol": {"ωB97M-V": 13.8, "PBE0-D3(BJ)": 7.9, "r²SCAN-D4": 0.6, "LC-ωPBE-D3(BJ)": 8.0, "ωB97M-V in C-PCM": 10.3}, "energy_without_thermal_terms_by_ωB97M-V_kJ_per_mol": -36.1, "note": "By ωB97M-V, with the thermal terms, it lies under a neighbouring minimum, and so is no barrier from that side.", "centre": "Si5", "centre's_charge": 2.01, "centre's_neighbours": [{"atoms": "Si5–O4", "group": "O(As), which leaves", "length_ang": 1.648, "bond_order": 0.71, "charge": -0.96, "hydrogen_bonds_accepted": 0}, {"atoms": "Si5–F6", "group": "F", "length_ang": 1.684, "bond_order": 0.54, "charge": -0.63, "hydrogen_bonds_accepted": 0, "angle_from_the_leaving_atom": 95}, {"atoms": "Si5–F7", "group": "F", "length_ang": 1.63, "bond_order": 0.59, "charge": -0.6, "hydrogen_bonds_accepted": 0, "angle_from_the_leaving_atom": 120}, {"atoms": "Si5–F8", "group": "F", "length_ang": 1.632, "bond_order": 0.6, "charge": -0.6, "hydrogen_bonds_accepted": 0, "angle_from_the_leaving_atom": 120}, {"atoms": "Si5–O9", "group": "OH₂", "length_ang": 1.819, "bond_order": 0.47, "charge": -0.77, "hydrogen_bonds_accepted": 0, "angle_from_the_leaving_atom": 90}], "other_changing_bonds": [{"atoms": "O9–H16", "length_ang": 1.176, "bond_order": 0.45}, {"atoms": "O11–H16", "length_ang": 1.247, "bond_order": 0.39}]}, {"point": "intermediate 2", "what": "an adduct", "molecules": "AsSiH₃O₄F₃⁻ + H₃O⁺ + 2 H₂O", "free_energy_at_25_C_kJ_per_mol": {"ωB97M-V": 7.7, "PBE0-D3(BJ)": 3.5, "r²SCAN-D4": -4.4, "LC-ωPBE-D3(BJ)": 3.7, "ωB97M-V in C-PCM": 12.7}, "energy_without_thermal_terms_by_ωB97M-V_kJ_per_mol": -55.1, "centre": "Si5", "centre's_charge": 1.98, "centre's_neighbours": [{"atoms": "Si5–O4", "group": "O(As), which leaves", "length_ang": 1.663, "bond_order": 0.69, "charge": -0.96, "hydrogen_bonds_accepted": 0}, {"atoms": "Si5–F6", "group": "F", "length_ang": 1.718, "bond_order": 0.47, "charge": -0.62, "hydrogen_bonds_accepted": 1, "angle_from_the_leaving_atom": 90}, {"atoms": "Si5–F7", "group": "F", "length_ang": 1.639, "bond_order": 0.59, "charge": -0.6, "hydrogen_bonds_accepted": 0, "angle_from_the_leaving_atom": 119}, {"atoms": "Si5–F8", "group": "F", "length_ang": 1.714, "bond_order": 0.5, "charge": -0.65, "hydrogen_bonds_accepted": 0, "angle_from_the_leaving_atom": 93}, {"atoms": "Si5–O10", "group": "OH", "length_ang": 1.672, "bond_order": 0.69, "charge": -0.9, "hydrogen_bonds_accepted": 1, "angle_from_the_leaving_atom": 120}]}, {"point": "saddle 3", "what": "Between the two ends of its descents, H13 moves from O9 to O4.", "unstable_mode_per_cm": "488i", "that_mode_mostly_changes": ["O9–H13", "O4–H13"], "free_energy_at_25_C_kJ_per_mol": {"ωB97M-V": 19.0, "PBE0-D3(BJ)": 15.7, "r²SCAN-D4": 7.3, "LC-ωPBE-D3(BJ)": 13.8, "ωB97M-V in C-PCM": 26.0}, "energy_without_thermal_terms_by_ωB97M-V_kJ_per_mol": -33.2, "note": "By ωB97M-V, with the thermal terms, it lies under a neighbouring minimum, and so is no barrier from that side.", "centre": "Si5", "centre's_charge": 2.0, "centre's_neighbours": [{"atoms": "Si5–O4", "group": "OH(As), which leaves", "length_ang": 1.709, "bond_order": 0.6, "charge": -0.84, "hydrogen_bonds_accepted": 0}, {"atoms": "Si5–F6", "group": "F", "length_ang": 1.698, "bond_order": 0.51, "charge": -0.65, "hydrogen_bonds_accepted": 0, "angle_from_the_leaving_atom": 88}, {"atoms": "Si5–F7", "group": "F", "length_ang": 1.636, "bond_order": 0.6, "charge": -0.6, "hydrogen_bonds_accepted": 0, "angle_from_the_leaving_atom": 117}, {"atoms": "Si5–F8", "group": "F", "length_ang": 1.696, "bond_order": 0.49, "charge": -0.64, "hydrogen_bonds_accepted": 0, "angle_from_the_leaving_atom": 89}, {"atoms": "Si5–O10", "group": "OH", "length_ang": 1.658, "bond_order": 0.73, "charge": -0.92, "hydrogen_bonds_accepted": 0, "angle_from_the_leaving_atom": 123}], "other_changing_bonds": [{"atoms": "O4–H13", "length_ang": 1.186, "bond_order": 0.44}, {"atoms": "O9–H13", "length_ang": 1.232, "bond_order": 0.39}]}, {"point": "intermediate 3", "what": "an adduct", "molecules": "AsSiH₄O₄F₃ + 3 H₂O", "free_energy_at_25_C_kJ_per_mol": {"ωB97M-V": 22.1, "PBE0-D3(BJ)": 22.3, "r²SCAN-D4": 14.6, "LC-ωPBE-D3(BJ)": 21.1, "ωB97M-V in C-PCM": 28.8}, "energy_without_thermal_terms_by_ωB97M-V_kJ_per_mol": -38.3, "centre": "Si5", "centre's_charge": 2.01, "centre's_neighbours": [{"atoms": "Si5–O4", "group": "OH(As), which leaves", "length_ang": 1.723, "bond_order": 0.57, "charge": -0.8, "hydrogen_bonds_accepted": 0}, {"atoms": "Si5–F6", "group": "F", "length_ang": 1.677, "bond_order": 0.52, "charge": -0.64, "hydrogen_bonds_accepted": 0, "angle_from_the_leaving_atom": 88}, {"atoms": "Si5–F7", "group": "F", "length_ang": 1.634, "bond_order": 0.61, "charge": -0.6, "hydrogen_bonds_accepted": 0, "angle_from_the_leaving_atom": 119}, {"atoms": "Si5–F8", "group": "F", "length_ang": 1.699, "bond_order": 0.5, "charge": -0.64, "hydrogen_bonds_accepted": 0, "angle_from_the_leaving_atom": 87}, {"atoms": "Si5–O10", "group": "OH", "length_ang": 1.659, "bond_order": 0.72, "charge": -0.9, "hydrogen_bonds_accepted": 1, "angle_from_the_leaving_atom": 120}]}, {"point": "saddle 4", "what": "Between the two ends of its descents, Si5–O4 breaks.", "unstable_mode_per_cm": "43i", "that_mode_mostly_changes": ["O4–Si5"], "free_energy_at_25_C_kJ_per_mol": {"ωB97M-V": 24.8, "PBE0-D3(BJ)": 23.0, "r²SCAN-D4": 17.7, "LC-ωPBE-D3(BJ)": 25.3, "ωB97M-V in C-PCM": 27.2}, "energy_without_thermal_terms_by_ωB97M-V_kJ_per_mol": -24.9, "centre": "Si5", "centre's_charge": 2.07, "centre's_neighbours": [{"atoms": "Si5–O4", "group": "OH(As), which leaves", "length_ang": 2.507, "bond_order": 0.15, "charge": -0.82, "hydrogen_bonds_accepted": 0}, {"atoms": "Si5–F6", "group": "F", "length_ang": 1.595, "bond_order": 0.64, "charge": -0.58, "hydrogen_bonds_accepted": 0, "angle_from_the_leaving_atom": 78}, {"atoms": "Si5–F7", "group": "F", "length_ang": 1.614, "bond_order": 0.61, "charge": -0.6, "hydrogen_bonds_accepted": 0, "angle_from_the_leaving_atom": 174}, {"atoms": "Si5–F8", "group": "F", "length_ang": 1.597, "bond_order": 0.63, "charge": -0.58, "hydrogen_bonds_accepted": 0, "angle_from_the_leaving_atom": 76}, {"atoms": "Si5–O12", "group": "OH", "length_ang": 1.595, "bond_order": 0.84, "charge": -0.93, "hydrogen_bonds_accepted": 0, "angle_from_the_leaving_atom": 84}], "other_imaginary_modes_counted_as_real_per_cm": ["18i"]}, {"point": "the products' complex", "molecules": "SiH₂O₂F₃⁻ + AsH₃O₃ + H₃O⁺ + H₂O", "free_energy_at_25_C_kJ_per_mol": {"ωB97M-V": 9.9, "PBE0-D3(BJ)": 3.2, "r²SCAN-D4": -1.8, "LC-ωPBE-D3(BJ)": 4.2, "ωB97M-V in C-PCM": 17.1}, "energy_without_thermal_terms_by_ωB97M-V_kJ_per_mol": -56.7, "centre": "Si5", "centre's_charge": 2.01, "centre's_neighbours": [{"atoms": "Si5–O4", "group": "OH(As), which leaves", "length_ang": 4.079, "bond_order": 0, "charge": -0.82, "hydrogen_bonds_accepted": 1}, {"atoms": "Si5–F6", "group": "F", "length_ang": 1.636, "bond_order": 0.6, "charge": -0.6, "hydrogen_bonds_accepted": 0}, {"atoms": "Si5–F7", "group": "F", "length_ang": 1.701, "bond_order": 0.51, "charge": -0.65, "hydrogen_bonds_accepted": 0}, {"atoms": "Si5–F8", "group": "F", "length_ang": 1.707, "bond_order": 0.48, "charge": -0.61, "hydrogen_bonds_accepted": 1}, {"atoms": "Si5–O11", "group": "OH", "length_ang": 1.67, "bond_order": 0.69, "charge": -0.88, "hydrogen_bonds_accepted": 1}, {"atoms": "Si5–O12", "group": "OH", "length_ang": 1.683, "bond_order": 0.66, "charge": -0.86, "hydrogen_bonds_accepted": 1}]}], "barrier": {"at_25_C_kJ_per_mol": {"ωB97M-V": 26.0, "PBE0-D3(BJ)": 25.9, "r²SCAN-D4": 22.1, "LC-ωPBE-D3(BJ)": 27.9, "ωB97M-V in C-PCM": 28.8}, "range_over_the_methods_kJ_per_mol": 6.7, "that_range_as_percent_of_ωB97M-V's_barrier": 26, "by_ωB97M-V_it_runs": "from the separate reactants to saddle 1", "its_parts_by_ωB97M-V_kJ_per_mol": {"energy_in_a_vacuum": -44.6, "the_continuum": 13.2, "zero_point_energy": 9.8, "thermal_enthalpy": -2.6, "minus_T_times_entropy": 50.2}, "the_same_rise_by_the_structures'_B3LYP-D4_kJ_per_mol": 20.2}, "rates": [{"celsius": 25, "barrier_by_ωB97M-V_kJ_per_mol": 26.0, "log10_of_the_rate_per_second_in_pure_water": {"ωB97M-V": 8.2, "PBE0-D3(BJ)": 8.3, "r²SCAN-D4": 8.9, "LC-ωPBE-D3(BJ)": 7.9, "ωB97M-V in C-PCM": 7.8}}, {"celsius": 80, "barrier_by_ωB97M-V_kJ_per_mol": 35.6, "log10_of_the_rate_per_second_in_pure_water": {"ωB97M-V": 7.6, "PBE0-D3(BJ)": 7.6, "r²SCAN-D4": 8.3, "LC-ωPBE-D3(BJ)": 7.3, "ωB97M-V in C-PCM": 7.1}}, {"celsius": 160, "barrier_by_ωB97M-V_kJ_per_mol": 49.5, "log10_of_the_rate_per_second_in_pure_water": {"ωB97M-V": 7.0, "PBE0-D3(BJ)": 7.0, "r²SCAN-D4": 7.5, "LC-ωPBE-D3(BJ)": 6.8, "ωB97M-V in C-PCM": 6.5}}], "ways_into_side_wells": [{"from": "intermediate 1", "to": "an adduct", "point": "saddle 5", "what": "Between the two ends of its descents, Si5–O12 forms.", "unstable_mode_per_cm": "74i", "that_mode_mostly_changes": ["Si5–O12"], "free_energy_at_25_C_kJ_per_mol": {"ωB97M-V": 38.5, "PBE0-D3(BJ)": 39.6, "r²SCAN-D4": 32.7, "LC-ωPBE-D3(BJ)": 37.6, "ωB97M-V in C-PCM": 38.0}, "energy_without_thermal_terms_by_ωB97M-V_kJ_per_mol": -25.4, "centre": "Si5", "centre's_charge": 2.0, "centre's_neighbours": [{"atoms": "Si5–O4", "group": "O(As), which leaves", "length_ang": 1.663, "bond_order": 0.7, "charge": -0.96, "hydrogen_bonds_accepted": 0}, {"atoms": "Si5–F6", "group": "F", "length_ang": 1.627, "bond_order": 0.59, "charge": -0.61, "hydrogen_bonds_accepted": 0, "angle_from_the_leaving_atom": 106}, {"atoms": "Si5–F7", "group": "F", "length_ang": 1.649, "bond_order": 0.57, "charge": -0.61, "hydrogen_bonds_accepted": 0, "angle_from_the_leaving_atom": 152}, {"atoms": "Si5–F8", "group": "F", "length_ang": 1.666, "bond_order": 0.56, "charge": -0.62, "hydrogen_bonds_accepted": 0, "angle_from_the_leaving_atom": 91}, {"atoms": "Si5–O11", "group": "OH₂", "length_ang": 1.836, "bond_order": 0.46, "charge": -0.71, "hydrogen_bonds_accepted": 0, "angle_from_the_leaving_atom": 89}, {"atoms": "Si5–O12", "group": "OH₂", "length_ang": 2.876, "bond_order": 0.07, "charge": -0.74, "hydrogen_bonds_accepted": 1, "angle_from_the_leaving_atom": 77}]}], "net_reaction": {"about": "That bond's reaction with the neutral reagent, between separate molecules in the continuum with no explicit water, each at 1 mol/L but for water, which is pure. Against eight measured equilibria, ωB97M-V's net reactions are 28 kJ/mol (109%) too favourable for the four in which HF replaces a borate's OH, and 6 (47%) off on average for the rest.", "smiles": "O + O[As](O)O[Si](F)(F)F >> O[As](O)O + O[Si](F)(F)F", "free_energy_at_25_C_kJ_per_mol": {"ωB97M-V": -2.4, "PBE0-D3(BJ)": -5.0, "r²SCAN-D4": -6.4, "LC-ωPBE-D3(BJ)": -3.2, "CCSD(T)": -4.2, "ωB97M-V in C-PCM": -5.2}, "energy_without_thermal_terms_by_ωB97M-V_kJ_per_mol": 19.3}, "other_saddles_or_held_points": {"about": "These are the structures' own B3LYP-D4 energies, with no thermal terms, above the reactants' complex. None is on the paths above.", "list": [{"between": ["the products' complex", "an adduct"], "is_a_saddle": true, "energy_kJ_per_mol": 17.7, "changing_bonds_ang": ["O–Si 2.59"]}, {"between": ["an adduct", "an adduct"], "is_a_saddle": true, "energy_kJ_per_mol": 19.2, "changing_bonds_ang": ["O–H 1.15", "O–H 1.27"]}, {"between": ["an adduct", "an adduct"], "is_a_saddle": true, "energy_kJ_per_mol": 22.7, "changing_bonds_ang": ["O–H 1.27", "O–H 1.16"]}]}, "starts_in_the_search": 10260, "series": ["SiF₃ bound to a glass's dopant through O, in which what changes is the group that leaves", "SiF₃–OAs(OH)₂ with each etchant"], "structures_ang": {"the separate cluster": ["O -0.667 -0.196 -1.754", "As 0.953 0.480 -1.353", "O 1.578 -1.188 -1.124", "O 0.561 0.790 0.455", "Si -0.602 0.320 1.424", "F -2.008 0.992 1.106", "F -0.264 0.712 2.927", "F -0.859 -1.249 1.426", "H -1.231 0.500 -2.134", "H 2.539 -1.161 -0.973"], "the reactants' complex": ["O -0.616 -1.345 1.401", "As -1.346 0.177 2.013", "O -2.696 0.434 0.884", "O -0.100 1.292 1.153", "Si -0.012 2.412 0.048", "F 1.405 3.134 0.072", "F -0.227 1.905 -1.443", "F -1.084 3.575 0.247", "O 2.295 -0.019 -0.727", "O 2.191 -1.104 1.804", "O 0.037 -1.409 -1.242", "O -2.438 -0.363 -1.658", "H -0.472 -1.374 0.415", "H -2.575 0.099 -0.054", "H 2.376 -0.358 0.198", "H 3.103 -0.309 -1.176", "H 1.215 -1.222 1.793", "H 2.356 -0.470 2.518", "H 0.268 -2.290 -1.572", "H 0.892 -0.905 -1.174", "H -1.535 -0.763 -1.639", "H -3.036 -1.098 -1.863"], "saddle 1": ["O 0.023 -0.511 2.623", "As -0.827 1.065 2.222", "O -2.313 0.324 1.619", "O -0.031 1.215 0.560", "Si 1.255 1.907 -0.092", "F 1.406 3.287 0.766", "F 2.721 1.328 0.206", "F 1.120 2.569 -1.543", "O 1.162 0.040 -1.378", "O 0.699 -1.915 0.387", "O -1.392 -0.032 -2.521", "O -2.002 -1.550 -0.264", "H 0.739 -0.345 3.261", "H -2.179 -0.389 0.920", "H 1.091 -0.753 -0.776", "H 1.930 -0.115 -1.951", "H 0.562 -1.467 1.259", "H 1.257 -2.689 0.553", "H -0.463 0.065 -2.213", "H -1.766 0.860 -2.469", "H -1.898 -1.026 -1.092", "H -1.093 -1.869 -0.078"], "intermediate 1": ["O 1.044 0.734 -2.223", "As 0.810 2.215 -1.150", "O 2.079 1.906 0.072", "O -0.498 1.363 -0.244", "Si -2.042 0.906 -0.521", "F -2.431 0.046 -1.845", "F -3.116 1.078 0.684", "F -2.544 2.322 -1.249", "O -1.664 -0.771 0.256", "O 0.562 -1.598 -0.937", "O -0.607 -0.505 2.623", "O 1.791 -0.559 1.286", "H 1.677 0.925 -2.936", "H 2.001 1.016 0.506", "H -1.344 -0.702 1.217", "H -0.903 -1.214 -0.224", "H 0.694 -2.416 -1.440", "H 0.806 -0.846 -1.535", "H 0.328 -0.550 2.305", "H -0.716 -1.260 3.222", "H 2.595 -0.992 1.610", "H 1.478 -1.099 0.522"], "saddle 2": ["O -0.189 1.647 -1.736", "As 0.711 2.252 -0.264", "O 2.186 1.199 -0.482", "O -0.049 1.008 0.782", "Si -1.591 0.873 1.348", "F -2.028 2.446 0.934", "F -2.755 0.280 0.375", "F -1.904 1.189 2.918", "O -1.275 -0.852 1.832", "O -0.932 -0.965 -2.160", "O -0.196 -2.162 0.104", "O 2.379 -1.455 0.214", "H -0.758 -0.957 2.647", "H 2.982 1.751 -0.566", "H -0.457 -1.296 -2.937", "H -0.757 -1.506 1.004", "H -0.641 -0.026 -2.058", "H -0.482 -1.766 -0.772", "H -0.125 2.289 -2.463", "H 0.780 -1.949 0.172", "H 2.749 -1.509 1.108", "H 2.352 -0.491 0.003"], "intermediate 2": ["O -0.146 0.102 2.446", "As -1.496 0.993 1.576", "O -0.399 2.356 1.025", "O -1.305 0.240 -0.036", "Si -1.511 -1.336 -0.524", "F -0.877 -0.932 -2.069", "F -2.914 -1.752 -1.265", "F -2.205 -1.798 0.974", "O 1.687 1.504 -0.299", "O -0.270 -2.443 -0.348", "O 0.707 1.162 -2.629", "O 1.829 -0.795 0.793", "H 0.919 1.903 0.229", "H -0.291 3.021 1.728", "H 1.189 -0.566 1.511", "H 1.809 0.550 0.092", "H 0.121 0.381 -2.497", "H -0.347 -2.985 0.451", "H -0.519 -0.444 3.159", "H 1.338 1.385 -1.263", "H 1.330 -1.439 0.249", "H 1.353 0.895 -3.302"], "saddle 3": ["O -1.706 0.094 1.573", "As -1.834 1.376 0.284", "O -0.585 2.434 0.957", "O -0.674 0.473 -0.937", "Si -1.078 -0.947 -1.797", "F 0.520 -1.000 -2.369", "F -1.619 -0.772 -3.331", "F -2.667 -0.794 -1.224", "O 1.584 1.326 -1.072", "O -0.977 -2.459 -1.124", "O 1.788 1.148 1.526", "O 0.663 -1.264 1.879", "H 0.431 0.894 -1.024", "H 0.244 1.983 1.264", "H -0.127 -2.900 -1.266", "H 2.116 0.677 -1.564", "H 1.882 1.283 -0.116", "H -0.232 -0.872 1.745", "H -2.514 -0.447 1.590", "H 1.512 0.213 1.731", "H 0.798 -1.843 1.113", "H 2.476 1.397 2.161"], "intermediate 3": ["O -1.693 0.129 1.549", "As -1.786 1.437 0.298", "O -0.494 2.423 0.971", "O -0.622 0.510 -0.988", "Si -0.899 -1.027 -1.716", "F 0.675 -0.987 -2.295", "F -1.472 -1.094 -3.245", "F -2.493 -0.921 -1.138", "O 1.651 1.571 -1.200", "O -0.583 -2.419 -0.871", "O 1.805 1.056 1.437", "O 0.636 -1.376 1.675", "H 0.326 0.953 -1.111", "H 0.329 1.927 1.242", "H -1.339 -2.771 -0.377", "H 2.213 1.010 -1.756", "H 1.960 1.425 -0.272", "H -0.226 -0.905 1.730", "H -2.486 -0.433 1.509", "H 1.520 0.112 1.554", "H 0.557 -1.880 0.844", "H 2.421 1.259 2.157"], "saddle 4": ["O 1.838 -2.144 1.330", "As 1.308 -1.114 -0.056", "O 1.515 0.373 0.974", "O -0.472 -1.328 0.288", "Si -1.699 -0.795 2.408", "F -1.309 -2.328 2.614", "F -2.616 -0.550 3.713", "F -2.799 -0.635 1.262", "O 0.585 0.929 -2.843", "O 1.368 2.487 -0.692", "O -1.757 -0.124 -1.780", "O -0.570 0.319 2.569", "H 2.022 -3.045 1.013", "H 1.503 1.182 0.388", "H 0.581 1.295 -3.742", "H 1.198 0.175 -2.878", "H 2.222 2.909 -0.874", "H 1.130 2.016 -1.525", "H -2.296 0.607 -1.442", "H -0.986 0.308 -2.217", "H 0.222 0.381 1.954", "H -0.988 -0.919 -0.461"], "the products' complex": ["O -1.406 1.196 -1.275", "As -2.671 0.868 0.056", "O -2.828 -0.886 -0.245", "O -1.477 0.821 1.413", "Si 1.045 -2.041 -0.030", "F 1.675 -3.062 1.082", "F 1.681 -3.004 -1.280", "F 0.432 -1.071 1.233", "O 1.031 1.665 -0.667", "O 0.470 2.727 1.591", "O -0.520 -2.288 -0.557", "O 1.981 -0.730 -0.517", "H -1.775 1.812 -1.931", "H -1.957 -1.360 -0.327", "H 1.452 0.743 -0.560", "H 0.058 1.495 -0.953", "H 1.044 2.525 2.346", "H -0.316 2.134 1.689", "H 0.951 2.104 0.258", "H -0.596 -2.838 -1.351", "H 2.544 -0.903 -1.288", "H -0.819 0.093 1.314"], "saddle 5": ["O -0.442 2.079 0.124", "As -2.223 1.589 0.479", "O -2.563 0.861 -1.118", "O -1.794 0.092 1.346", "Si -0.689 -1.099 1.702", "F -0.528 -1.075 3.321", "F 0.430 -2.223 1.249", "F -1.867 -2.275 1.613", "O 1.107 0.820 -1.820", "O 2.764 -0.391 -0.016", "O 0.664 0.107 1.410", "O -0.750 -1.124 -1.173", "H -0.292 2.998 0.407", "H -1.982 0.067 -1.268", "H 1.205 1.255 -2.680", "H 0.000 -0.603 -1.541", "H 2.342 0.006 -0.815", "H 2.906 -1.324 -0.235", "H 1.511 -0.192 0.932", "H 0.374 0.969 0.986", "H -0.752 -1.968 -1.648", "H 0.579 1.431 -1.257"]}, "run_times": ["search by a learned potential (OrbMol-v2) plus a model of solvation, 3 runs (12 to 22 atoms): 147 to 1,277 s each on 16 vCPUs (AMD EPYC).", "convergence of saddles, with the descents to their ends, by B3LYP-D4 in C-PCM water, in PySCF, 8 runs (22 atoms): 379 to 858 s each on 8 vCPUs (AMD EPYC, Intel Xeon).", "relaxation of the lowest candidates by B3LYP-D4 in C-PCM water, in PySCF, 6 runs (22 atoms): 92 to 533 s each on 8 vCPUs (AMD EPYC, Intel Xeon).", "vibrations by B3LYP-D4 in C-PCM water, in PySCF, 10 runs (22 atoms): 627 to 788 s each on 16 vCPUs (AMD EPYC, Intel Xeon).", "def2-TZVPD single points in PySCF, in four functionals in SMD water, and in ωB97M-V also in C-PCM and a vacuum, 19 runs (3 to 22 atoms): 18 to 1,133 s each on 4 vCPUs (AMD EPYC, Intel Xeon).", "search by a learned potential (OrbMol-v2) plus a model of solvation, 4 runs (3 to 10 atoms): 10 to 242 s each on 4 vCPUs (AMD EPYC).", "relaxation of the lowest candidates by B3LYP-D4 in C-PCM water, in PySCF, 5 runs (3 to 12 atoms): 16 to 187 s each on 4 vCPUs (AMD EPYC).", "vibrations by B3LYP-D4 in C-PCM water, in PySCF, 5 runs (3 to 12 atoms): 7 to 276 s each on 4 vCPUs (AMD EPYC, Intel Xeon)."]}